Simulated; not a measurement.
{"material": "amorphous SiO₂/largely crystalline HfO₂ with an oxide layer of 75% Tl and 25% Al", "family": "dipole layers between amorphous silica and largely crystalline hafnia", "design": {"dopant": "Al", "codopant": "Tl", "share": 75}, "added_cations_1e14_per_cm2": {"Al": 1.81, "Tl": 5.44}, "method": "Learned potentials made this structure. NEP89 quenched the two films, and PET-MAD relaxed them, and then, with every mass set to 25 u, melted the middle of the stack at 5000 K, held it at 3200 K for 4.5 ps, cooled it to 1400 K in 9 ps and then to 100 K, and relaxed it. r²SCAN at 500 eV (PAW, Γ point, dipole correction) then relaxed it for up to 12 steps, towards 0.12 eV/Å. Atoms tagged 0 stayed where the potentials put them, and those tagged 2 moved as one body. The undoped stacks' and crystalline oxides' values were calculated beforehand in the DFT code, with the same PAW files. A threshold shift is the vacuum step of a blank, which is the same stack with a layer of HfO₂, less this stack's.", "check_against_measurements": "This method missed its check: for six elements, differences between mean shifts were 0.32 V off, where 0.25 was allowed and predicting no change gives 0.44. That supports a large change's direction, and not its size. The other quantities are unchecked. Measured with Al alone, in other stacks: +40 mV for each 10¹⁴/cm² (Suarez-Segovia et al., IEEE Electron Device Letters), and +0.12 V for 0.56 nm of its oxide (Zheng et al., IEEE Transactions on Electron Devices, 2022). No measured shift was compared for Tl.", "limits": "There is no silicon channel, gate metal or fixed charge, and the layer was put at the interface by hand. The potentials have no explicit long-range electrostatics. PET-MAD's energies favour large dipoles more than r²SCAN's do, so it probably exaggerates differences between layers. The slab's free faces can set its gap. The melt's height is fixed by an assumed volume for each oxide, which the added thickness mostly repeats.", "note": "This is one small glass. Its step scatters from glass to glass by 0.6 to 1.2 V, depending on the layer, so only the mean of many is a prediction. A state's shares are as the DFT code divides it among the atoms, and another division would give other shares.", "zero_of_the_shifts": "The blank only adds HfO₂ to HfO₂, which should shift nothing, yet its vacuum step lies 0.26 ± 0.05 V from that of the stack with no layer, for an unknown cause. So the zero of these shifts is unsure by about that much, and those from the blank were mostly more negative than the measured ones.", "threshold_shift_of_all_cells_V": {"mean": -1.077, "standard_error": 0.091, "cells": 123, "mean_from_the_stack_with_no_layer": -0.815}, "r2SCAN": {"vacuum_step_hafnia_less_silica_eV": -0.331, "slab_gap_eV": 3.717, "highest_filled_state_shares": {"O": 0.58, "Si": 0.0, "Hf": 0.04, "Tl": 0.38, "Al": 0.0}, "lowest_empty_state_shares": {"O": 0.37, "Si": 0.03, "Hf": 0.04, "Tl": 0.55, "Al": 0.0}, "threshold_shift_V": -1.53, "largest_force_left_eV_per_angstrom": 0.099, "dopants": {"Al": {"effective_coordination_number": 4.75, "oxygen_bond_angstrom": 1.848, "share_of_its_oxygens_on_Si": 0.5, "share_of_its_oxygens_on_Hf": 0.8}, "Tl": {"effective_coordination_number": 3.22, "oxygen_bond_angstrom": 2.644, "share_of_its_oxygens_on_Si": 0.65, "share_of_its_oxygens_on_Hf": 0.55}}, "Si_O_Si_bridges": 41, "oxygens_on_one_Si": 14, "O_O_bonds": 0}, "structure_from_the_learned_potentials": {"cell_angstrom": [10.5, 10.5, 29.0], "elements": "O O O O Si O Si O O O O O Si O O Si Si Si O Si Si O O O Si O Si O O Si O O O Si O O O O O Si Si O O Si O O O O O Si Si O O O O O O Si Si O Si O O O Si Si O O Si O O Si O Hf Hf O O O O O O O O O O O O Hf O O Hf Hf O O O Hf Hf O O Hf O Hf Hf O Hf Hf Hf Hf O O Hf O Hf O O O O O O O O O O Hf O O O O Hf Hf Hf Hf O O O O Hf O Hf O O Hf O O Tl O Al Tl O O O Tl Al O Tl O Tl Tl", "tags": "01001111001000010100011011110001001000001110110010001011111100011010110121211222221112211222122211121112112111222212111121112122211212222221211111111111111111", "positions_angstrom": [[7.958, 3.794, 7.7], [6.239, 8.511, 10.019], [5.118, 6.359, 5.4], [9.864, 5.05, 6.149], [2.892, 9.709, 9.59], [0.779, 2.809, 9.816], [3.079, 4.681, 11.06], [3.196, 2.672, 14.316], [9.252, 0.925, 7.852], [0.346, 1.408, 5.719], [4.573, 4.446, 11.609], [6.62, 9.999, 7.714], [1.799, 3.466, 8.663], [5.679, 4.941, 7.489], [5.818, 0.955, 5.541], [1.904, 8.229, 14.296], [1.825, 1.175, 6.396], [1.942, 3.579, 13.72], [1.164, 7.209, 6.607], [4.845, 2.131, 6.092], [5.746, 4.946, 5.856], [6.36, 3.942, 9.769], [7.173, 3.96, 12.256], [1.703, 10.051, 6.402], [1.072, 1.304, 10.436], [1.275, 1.256, 11.994], [7.125, 7.598, 11.006], [6.257, 6.305, 11.414], [5.318, 7.782, 7.73], [0.31, 5.913, 7.181], [3.46, 8.271, 6.055], [2.116, 3.969, 12.143], [8.858, 8.914, 8.881], [5.643, 9.071, 8.663], [2.717, 8.834, 10.957], [2.117, 8.838, 8.48], [7.311, 4.863, 5.392], [4.976, 3.59, 5.34], [1.847, 2.175, 7.684], [2.095, 8.552, 6.882], [9.575, 7.558, 9.449], [3.365, 7.543, 14.513], [8.021, 0.337, 10.423], [9.296, 1.217, 6.222], [1.782, 9.798, 14.115], [3.046, 3.966, 9.576], [4.357, 10.012, 8.981], [9.771, 6.56, 8.206], [8.433, 6.873, 10.368], [6.4, 3.652, 8.173], [5.002, 7.804, 6.13], [8.697, 2.614, 5.646], [0.397, 7.657, 10.382], [8.28, 0.032, 5.673], [0.005, 0.199, 9.939], [9.272, 0.17, 12.875], [2.567, 6.216, 10.934], [9.082, 0.013, 9.211], [5.723, 5.736, 16.643], [1.296, 7.575, 12.884], [6.719, 10.214, 6.077], [3.318, 1.574, 5.818], [5.481, 2.404, 7.602], [6.696, 0.622, 12.769], [7.891, 10.374, 12.034], [8.514, 4.124, 6.204], [2.462, 0.735, 9.814], [6.064, 8.851, 5.452], [6.157, 4.652, 11.253], [2.085, 4.893, 14.665], [1.253, 4.799, 7.914], [1.735, 7.564, 11.316], [6.217, 2.424, 21.836], [8.882, 9.444, 19.374], [7.682, 2.422, 23.229], [0.041, 0.561, 15.731], [7.74, 4.382, 19.398], [0.964, 5.924, 21.84], [0.964, 9.429, 21.836], [0.966, 2.428, 21.846], [8.94, 9.438, 21.639], [3.728, 7.678, 23.595], [7.696, 7.31, 19.277], [1.566, 9.734, 18.278], [2.512, 5.334, 17.228], [6.534, 4.17, 23.658], [3.691, 9.439, 21.64], [0.411, 0.984, 17.622], [6.569, 4.417, 16.947], [3.726, 4.176, 23.606], [5.104, 7.673, 22.13], [7.686, 5.921, 23.228], [1.653, 2.816, 16.716], [1.289, 7.677, 23.648], [8.942, 2.425, 21.647], [5.098, 0.675, 22.128], [8.775, 2.395, 19.453], [0.523, 2.835, 13.917], [10.427, 5.85, 18.024], [10.348, 0.677, 22.131], [4.304, 0.631, 19.9], [6.037, 8.025, 18.39], [0.798, 7.746, 17.913], [6.539, 7.672, 23.654], [3.622, 5.896, 19.522], [0.436, 0.796, 13.78], [7.686, 9.426, 23.225], [3.541, 2.458, 19.546], [6.964, 9.702, 18.938], [8.943, 0.581, 18.011], [2.436, 5.924, 23.225], [6.213, 9.424, 21.84], [2.435, 2.426, 23.234], [8.974, 4.176, 23.602], [2.418, 4.321, 19.686], [1.282, 0.674, 23.657], [10.21, 4.111, 20.032], [9.959, 0.675, 20.082], [2.371, 7.436, 19.219], [9.911, 2.838, 17.865], [8.973, 0.674, 23.604], [10.217, 7.745, 19.95], [4.989, 4.128, 19.954], [9.025, 5.893, 19.561], [6.531, 0.675, 23.654], [1.757, 1.93, 18.992], [3.724, 0.677, 23.602], [1.286, 4.178, 23.66], [10.351, 7.677, 22.126], [3.348, 3.546, 16.164], [3.332, 9.383, 19.384], [10.35, 4.174, 22.134], [5.048, 6.078, 18.121], [8.941, 5.927, 21.642], [8.978, 7.678, 23.596], [3.694, 5.922, 21.642], [2.435, 9.429, 23.224], [3.691, 2.429, 21.648], [5.098, 4.171, 22.133], [6.425, 7.191, 16.429], [6.215, 5.92, 21.843], [0.976, 4.07, 18.274], [4.803, 7.75, 20.031], [9.601, 8.638, 17.616], [8.794, 9.009, 15.417], [4.42, 2.893, 17.719], [6.235, 3.773, 18.618], [7.532, 2.546, 14.227], [7.64, 8.7, 12.096], [1.322, 7.55, 15.761], [4.488, 5.383, 15.634], [6.548, 0.737, 17.087], [2.786, 6.215, 15.607], [6.878, 2.142, 18.862], [5.477, 8.836, 14.525], [4.431, 9.146, 17.813], [4.439, 1.397, 12.102], [9.559, 4.412, 11.666]]}, "structure_after_r2SCAN": {"cell_angstrom": [10.5, 10.5, 29.0], "elements": "O O O O Si O Si O O O O O Si O O Si Si Si O Si Si O O O Si O Si O O Si O O O Si O O O O O Si Si O O Si O O O O O Si Si O O O O O O Si Si O Si O O O Si Si O O Si O O Si O Hf Hf O O O O O O O O O O O O Hf O O Hf Hf O O O Hf Hf O O Hf O Hf Hf O Hf Hf Hf Hf O O Hf O Hf O O O O O O O O O O Hf O O O O Hf Hf Hf Hf O O O O Hf O Hf O O Hf O O Tl O Al Tl O O O Tl Al O Tl O Tl Tl", "tags": "01001111001000010100011011110001001000001110110010001011111100011010110121211222221112211222122211121112112111222212111121112122211212222221211111111111111111", "positions_angstrom": [[7.958, 3.794, 7.7], [6.203, 8.481, 10.015], [5.118, 6.359, 5.4], [9.864, 5.05, 6.149], [2.888, 9.722, 9.584], [0.766, 2.796, 9.779], [3.0, 4.751, 11.011], [2.586, 2.575, 14.137], [9.252, 0.925, 7.852], [0.346, 1.408, 5.719], [4.468, 4.491, 11.616], [6.62, 9.999, 7.714], [1.799, 3.466, 8.663], [5.679, 4.941, 7.489], [5.818, 0.955, 5.541], [1.607, 8.259, 14.253], [1.825, 1.175, 6.396], [1.488, 3.627, 13.485], [1.164, 7.209, 6.607], [4.845, 2.131, 6.092], [5.746, 4.946, 5.856], [6.321, 3.948, 9.776], [6.994, 3.897, 12.318], [1.703, 10.051, 6.402], [1.066, 1.303, 10.412], [1.296, 1.265, 11.964], [7.106, 7.573, 10.993], [6.235, 6.288, 11.431], [5.318, 7.782, 7.73], [0.31, 5.913, 7.181], [3.46, 8.271, 6.055], [1.909, 4.083, 11.987], [8.858, 8.914, 8.881], [5.643, 9.071, 8.663], [2.678, 8.883, 10.962], [2.117, 8.838, 8.48], [7.311, 4.863, 5.392], [4.976, 3.59, 5.34], [1.847, 2.175, 7.684], [2.095, 8.552, 6.882], [9.543, 7.552, 9.438], [3.034, 7.542, 14.534], [7.951, 0.354, 10.352], [9.296, 1.217, 6.222], [1.556, 9.832, 14.119], [3.042, 3.995, 9.55], [4.357, 10.012, 8.981], [9.771, 6.56, 8.206], [8.391, 6.846, 10.321], [6.4, 3.652, 8.173], [5.002, 7.804, 6.13], [8.697, 2.614, 5.646], [0.373, 7.688, 10.32], [8.28, 0.032, 5.673], [-0.022, 0.206, 9.945], [9.226, 0.186, 12.72], [2.562, 6.302, 10.868], [9.063, 0.013, 9.206], [5.239, 5.544, 16.336], [1.132, 7.625, 12.79], [6.719, 10.214, 6.077], [3.318, 1.574, 5.818], [5.481, 2.404, 7.602], [6.596, 0.572, 12.689], [7.814, 10.372, 11.962], [8.514, 4.124, 6.204], [2.443, 0.746, 9.758], [6.064, 8.851, 5.452], [6.063, 4.64, 11.278], [1.592, 4.885, 14.497], [1.253, 4.799, 7.914], [1.68, 7.612, 11.272], [5.534, 2.266, 21.524], [8.188, 9.267, 19.06], [6.999, 2.264, 22.917], [-0.397, 0.572, 15.542], [7.078, 4.271, 19.026], [0.281, 5.766, 21.527], [0.282, 9.271, 21.524], [0.284, 2.269, 21.534], [8.257, 9.279, 21.326], [3.046, 7.52, 23.283], [7.076, 7.232, 19.025], [0.96, 9.575, 18.064], [2.026, 5.321, 17.075], [5.852, 4.012, 23.346], [3.009, 9.28, 21.328], [-0.216, 0.799, 17.507], [6.042, 4.177, 16.543], [3.044, 4.018, 23.294], [4.422, 7.514, 21.817], [7.004, 5.763, 22.916], [1.087, 2.845, 16.485], [0.607, 7.519, 23.336], [8.26, 2.267, 21.335], [4.416, 0.516, 21.816], [8.083, 2.276, 19.148], [0.026, 2.938, 13.543], [9.795, 5.707, 17.729], [9.666, 0.519, 21.819], [3.675, 0.474, 19.569], [5.415, 7.848, 18.06], [0.189, 7.598, 17.673], [5.857, 7.514, 23.342], [3.011, 5.725, 19.168], [0.287, 0.86, 13.691], [7.004, 9.268, 22.913], [2.906, 2.311, 19.279], [6.29, 9.555, 18.537], [8.28, 0.401, 17.668], [1.754, 5.766, 22.913], [5.531, 9.266, 21.527], [1.752, 2.268, 22.921], [8.291, 4.018, 23.29], [1.782, 4.166, 19.416], [0.6, 0.516, 23.345], [9.525, 3.974, 19.734], [9.31, 0.53, 19.729], [1.736, 7.28, 18.998], [9.296, 2.67, 17.604], [8.291, 0.516, 23.291], [9.57, 7.587, 19.649], [4.335, 3.963, 19.678], [8.371, 5.763, 19.256], [5.848, 0.516, 23.342], [1.122, 1.792, 18.732], [3.042, 0.519, 23.29], [0.603, 4.02, 23.348], [9.669, 7.519, 21.814], [2.798, 3.488, 15.946], [2.717, 9.192, 19.107], [9.668, 4.016, 21.822], [4.62, 5.776, 17.871], [8.258, 5.769, 21.33], [8.296, 7.52, 23.283], [3.011, 5.764, 21.33], [1.753, 9.271, 22.911], [3.009, 2.271, 21.335], [4.416, 4.013, 21.821], [5.894, 7.014, 16.146], [5.533, 5.762, 21.531], [0.329, 3.951, 18.031], [4.178, 7.559, 19.7], [9.01, 8.504, 17.332], [8.109, 9.54, 15.384], [3.858, 2.796, 17.479], [5.555, 3.652, 18.285], [7.468, 2.652, 14.459], [7.65, 8.69, 12.036], [0.881, 7.5, 15.588], [3.953, 5.239, 15.386], [5.566, 0.618, 16.835], [2.322, 6.181, 15.466], [6.208, 2.015, 18.56], [5.205, 8.593, 14.053], [3.78, 8.924, 17.504], [4.438, 1.479, 12.06], [9.306, 4.209, 11.404]]}, "run_times": ["melt and quench of 2 cells with the learned potential PET-MAD, 64 runs (158 atoms): 2,006 to 5,754 s each on 4 vCPUs (AMD EPYC, Intel Xeon).", "r²SCAN relaxation, 123 runs (158 atoms): 98 to 1,261 s each on 16 vCPUs (AMD EPYC, Intel Xeon).", "HSE06 single point, 4 runs (158 atoms): 378 to 661 s each on 16 vCPUs (AMD EPYC, Intel Xeon)."]}